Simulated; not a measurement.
{"formula": "Cs2Sr2BiSb", "space_group": "P4mm", "property": "refractive index and optical absorption", "method": {"name": "r²SCAN with spin–orbit coupling, by independent particles, with the shift that would give HSE06's gap without the coupling, and without excitons, local fields or phonons", "program": "dft", "known_error": "In our tests it missed 15 measured gaps of compounds of Tl, Pb or Bi by 0.4 eV on average, mostly too low, and eight refractive indices were 4% too high."}, "notes": ["Each transition is smeared by 0.1 eV, which limits how well an onset is placed.", "The remaining notes are on the crystal's structure and ground state.", "Without spin–orbit coupling, the gap in r²SCAN+rVV10 of a compound of Pb, Bi or Po can be far wider than the real one, as it is in PbTe and Bi₂Te₃.", "With spin–orbit coupling a gap in r²SCAN+rVV10 is usually too narrow, so it needn't be nearer the real one than the gap without."], "caution": "Some of these results are doubtful; see the notes after them.", "structure": {"cell": {"a": 5.705, "c": 8.874}, "sites": [["Cs", "1a", 0, 0, 0], ["Cs", "1b", 0.5, 0.5, 0.2612], ["Sr", "2c", 0.5, 0, 0.6353], ["Bi", "1a", 0, 0, 0.4329], ["Sb", "1b", 0.5, 0.5, 0.8273]], "relaxed_in": "r²SCAN+rVV10", "starting_structure": "a calculated one from the Open Quantum Materials Database"}, "values": {"refractive_index_at_long_wavelengths": 2.53, "electronic_permittivity": 6.42, "refractive_index_at_589_nm": 3.23, "refractive_index_at_589_nm_by_polarisation": {"across c": 3.21, "along c": 3.26}, "birefringence_at_long_wavelengths": 0.015, "birefringence_at_589_nm": 0.04, "abbe_number": null, "onset_of_direct_absorption_at_1_per_μm_eV": 1.74, "onset_above_band_gap_eV": 0.41, "onset_of_direct_absorption_at_10_per_μm_eV": 2.18, "direct_absorption_at_589_nm_per_μm": 8.3, "efficiency_of_an_ideal_solar_cell_0.5_μm_thick_by_direct_absorption_percent": 23.5}, "ground_state": {"method": "r²SCAN+rVV10", "program": "dft", "energy_above_hull_meV_per_atom": 0, "magnetic_order": "none"}, "notes_on_the_results": {"notes": ["Every transition is moved up by 0.12 eV, which without the coupling would make the least direct gap 1.72 eV, as in HSE06. The coupling narrows r²SCAN's least direct gap by 0.36 eV, to 1.24 eV, which the shift makes 1.36 eV. It narrows r²SCAN's band gap by 0.28 eV, and the same change turns the 1.62 eV in HSE06 into 1.34 eV.", "Direct absorption that is under 1 per μm, but can still matter in a thick piece, begins at the least direct gap of 1.36 eV.", "The polarisations' onsets lie close together: their spread, from where one reaches 1 per μm to where all do, is 0.02 eV.", "Up to 8 eV, the mean ε₂, smoothed by 0.1 eV, has peaks of 9.5 at 3.1 eV and 9.4 at 3.6 eV.", "Light of 589 nm lies above the direct gap, so the index there is the real part of a complex one, which we haven't tested and which can change fast with the wavelength. The mean index rises by 0.1807 from 656 to 486 nm, for an Abbe number of 12.3, which doesn't count, since the crystal absorbs at or near those wavelengths.", "Sunlight (AM1.5G) offers 35.1 mA/cm² above the band gap of 1.34 eV, of which a film 500 nm thick on a mirror, with no reflection at its front, absorbs 24.8. With only the radiative loss of a perfect absorber with that gap, a film's efficiency would be 23.5%.", "Without the coupling, by the same functional and shift, absorption would reach 1 per μm at 2.02 eV, which is 0.40 eV above its band gap of 1.62 eV; at 589 nm the absorption would be 2.7 per μm and the index 3.26; a film's efficiency would be 18.6%."]}, "run_times": {"this_property": ["r²SCAN single point, 2 runs (6 atoms): 8 s (36 k-points) and 17 s (150 k-points) on 4 vCPUs (Intel Xeon).", "r²SCAN single point with band energies, 2 runs (6 atoms, 36 k-points): 8 s (bands at 6 k-points) and 19 s (bands at 44 k-points) on 4 vCPUs (Intel Xeon).", "HSE06 single point with band energies (6 atoms, 75 k-points, bands at 5 k-points): 13 s on 16 vCPUs (AMD EPYC).", "r²SCAN+SOC single point with band energies (6 atoms, 36 k-points, with a search for the band edges over many further k-points): 6 s on 16 vCPUs (AMD EPYC).", "r²SCAN+SOC single point with independent-particle optics (6 atoms, 108 k-points, 6,912-point k-mesh for the optics, 184 bands): 15 min on 16 vCPUs (Intel Xeon).", "r²SCAN single point with independent-particle optics (6 atoms, 108 k-points, 6,912-point k-mesh for the optics, 92 bands): 2.0 min on 16 vCPUs (Intel Xeon).", "r²SCAN single point with independent-particle optics (6 atoms, 64 k-points, 92 bands, k·p interpolation between the k-points): 45 s on 4 vCPUs (Intel Xeon).", "Together these used 4.8 vCPU-hours."]}}